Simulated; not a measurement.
{"formula": "LaPd2F8", "space_group": "C2/m", "property": "electric field gradients and quadrupole couplings", "method": {"name": "r²SCAN", "program": "dft", "known_error": "In our tests on 74 crystals, none a known magnet or with a U, 83 quadrupole couplings lay typically 10% from the measured ones, but small ones can be far off, and in four salts with nearly degenerate d orbitals Fe's Mössbauer splittings were mostly 1.6 to 3 times too large."}, "notes": ["The gradients are for atoms at rest. Vzz is the tensor's principal value of largest size. A coupling is the size of eQVzz/h, for the isotope's tabulated quadrupole moment Q (Stone, IAEA, INDC(NDS)-0833, 2021). A site's number counts its element's sites in the structure's order.", "The gradients are those of the magnetic state, whose order, uneven filling of the orbitals or slight distortion can give a site a gradient or an asymmetry that the structure's symmetry forbids. Where it makes a site's atoms differ, the largest is given. An NQR line leaves out the hyperfine field of that order, which would split it.", "The remaining notes are on the crystal's structure and ground state.", "r²SCAN can choose the wrong magnetic order, or give one to a crystal that really has none."], "caution": "Some of these results are doubtful; see the notes after them.", "values": {"sites": {"La": {"Vzz_1e21_V_per_m2": 8.15, "asymmetry": 0.88, "Vzz_axis": "at 58° to its shortest bond (to F)", "isotope": "139La", "quadrupole_coupling_size_MHz": 40.6, "highest_NQR_line_MHz": 7.97}, "Pd": {"Vzz_1e21_V_per_m2": null}, "F1": {"Vzz_1e21_V_per_m2": 18.0, "asymmetry": 0.12}, "F2": {"Vzz_1e21_V_per_m2": 14.9, "asymmetry": 0.52}, "F3": {"Vzz_1e21_V_per_m2": 18.0, "asymmetry": 0.09}}}, "structure": {"cell": {"a": 7.958, "b": 7.82, "c": 5.714, "beta": 113.01}, "sites": [["La", "2a", 0, 0, 0], ["Pd", "4i", 0.4296, 0, 0.7474], ["F", "4i", 0.1893, 0, 0.7595], ["F", "4i", 0.3319, 0, 0.2836], ["F", "8j", 0.0721, 0.2519, 0.2595]], "relaxed_in": "r²SCAN", "starting_structure": "a calculated one from the Alexandria database"}, "ground_state": {"method": "r²SCAN", "program": "dft", "energy_above_hull_meV_per_atom": 49, "magnetic_order": "antiferromagnetic"}, "notes_on_the_results": {"notes": ["In 10²¹ V/m², Vzz comes out as −11.9 (asymmetry 0.04) at Pd. That isn't given as a value, since it's what is left of large parts that cancel, on which our codes have disagreed.", "Where the asymmetry is near 1, Vzz's sign and axis say little.", "The remaining notes are on the crystal's structure and ground state.", "The crystal's relaxation moved far from the starting structure.", "Without a U, the gap in r²SCAN of a compound with moments on an open d shell can be several times too narrow."]}, "run_times": {"this_property": ["r²SCAN single point with electric field gradients (22 atoms, 120 k-points, spin-polarised): 31 s on 16 vCPUs (AMD EPYC)."]}}